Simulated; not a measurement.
{"formula": "Rb4Au7Sn2", "space_group": "R-3m", "property": "surface energy and work function", "of": {"face": "(1 0 -1 1)", "termination": "half a plane of Au, with RbAu at 1.11 Å beneath it as cut"}, "method": {"name": "r²SCAN on a slab", "program": "dft", "known_error": "In our r²SCAN tests, work functions were 0.2 eV too low on average and up to 0.7 (37 faces of 16 crystals), and five elements' mean surface energies within 21% of measurement; compounds' are untested."}, "notes": ["The surface stress is rough: in our test on one face of a metal, it went from 0.8 to 1.9 N/m with the mesh and the thickness.", "The cut leaves half of one plane on each side, and a face that ends in a whole plane can have very different values.", "The cut breaks 19.1 Rb–Au (3.61 to 3.99 Å), 10.3 Au–Au (2.76 to 2.78 Å), 4.4 Rb–Rb (4.09 to 4.14 Å) and 2.9 Rb–Sn (4.04 Å) bonds per nm², for the two new faces together.", "The slab is bare and stoichiometric. A learned potential (PET-OMat) chose its cut and starting positions, from which r²SCAN relaxed it, with its middle held. A reconstruction may have been missed, and no other thickness was tried.", "The values leave out spin–orbit coupling."], "caution": "Some of these results are doubtful; see the notes after them.", "values": {"surface_energy_J_per_m2": 0.48, "work_function_eV": 3.03, "tensile_surface_stress_averaged_over_directions_N_per_m": 0.4, "outer_atoms_move_out_from_slab_middle_A": {"Au": -0.57}}, "structure": {"cell": {"a": 6.851, "c": 29.184}, "sites": [["Rb", "6c", 0, 0, 0.1877], ["Rb", "6c", 0, 0, 0.3157], ["Au", "3a", 0, 0, 0], ["Au", "18h", 0.1355, 0.8645, 0.077], ["Sn", "6c", 0, 0, 0.4502]], "relaxed_in": "r²SCAN", "starting_structure": "a measured one from the Crystallography Open Database", "slab": {"atoms": 52, "thickness_A": 11.6, "surface_cell": {"a": 10.5, "b": 13.7, "gamma": 71.0}}}, "ground_state": {"method": "r²SCAN", "program": "dft", "energy_above_hull_meV_per_atom": 0, "magnetic_order": "none"}, "notes_on_the_results": {"notes": ["Relaxing forms new Au–Au bonds of 2.75 Å in place of severed ones.", "It moves Au atoms by up to 1.1 Å, so the values are of a face that has rearranged, and may no longer end as it was cut.", "Another cut of this face gives 0.45 J/m², as the mean of its two sides."]}, "run_times": {"this_property": ["The learned potential PET-OMat, first guess at the structure, which DFT may not use (13 atoms): 11 s on 4 vCPUs (Intel Xeon).", "The learned potential PET-OMat, screening and relaxations of candidate slabs, 3 runs (at most 112 atoms): from 54 s (1 face) to 9.9 min (13 faces) on 16 vCPUs (AMD EPYC), summing to 12 min.", "r²SCAN relaxation in a fixed cell, 4 runs (cell with vacuum): from 20 s (26 atoms, 36 k-points, 5 steps) to 4.3 min (52 atoms, 12 k-points, 11 steps) on 16 vCPUs (AMD EPYC), summing to 8.8 min.", "r²SCAN single point, 8 runs: from 16 s (26 atoms, 64 k-points, cell with vacuum) to 2.4 min (52 atoms, 24 k-points, cell with vacuum) on 16 vCPUs (AMD EPYC), summing to 9.1 min.", "Together these used 8.1 vCPU-hours.", "These runs were for 4 cuts of its faces together."]}}